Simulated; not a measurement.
{"material": "amorphous Ge₂₁Te₅₀Se₂₉", "nominal_atomic_percent": {"Ge": 21.0, "Se": 29.0, "Te": 50.0}, "how_its_cells_were_made": "A learned potential (a NEP) cooled 6 melts of about 100 atoms (starting temperature 1200 K) at 0.7 K/ps, under 0.3 GPa, and another, PET-MAD, annealed them. VASP, in r²SCAN+rVV10 without spin, then relaxed each glass's atoms and volume at 0 K. The melts were cooled under a load, which was chosen to bring six trial glasses near their measured densities. So fast a quench leaves more disorder than a real glass has, and the composition may really crystallise or unmix.", "cell": "Number 6 of 6. One cell's values scatter about the glass's.", "atoms_in_the_cell": {"Ge": 21, "Se": 29, "Te": 50}, "structure": {"method": "A learned potential's quench, last relaxed in r²SCAN+rVV10 by our DFT code.", "cubic_cell_side_angstrom": 14.947, "positions_angstrom": {"Ge": [[2.34, 3.52, 10.14], [12.18, 13.33, 12.23], [8.78, 0.39, 8.37], [13.88, 14.88, 9.21], [2.97, 3.04, 3.58], [9.94, 10.37, 12.47], [2.71, 2.42, 7.29], [2.09, 13.62, 8.32], [9.04, 7.91, 10.01], [8.2, 7.66, 7.77], [7.95, 7.23, 13.3], [11.39, 6.28, 8.09], [9.97, 1.11, 2.08], [11.22, 2.36, 8.66], [3.81, 10.92, 7.25], [8.43, 13.69, 11.62], [0.03, 11.22, 5.7], [5.12, 7.34, 7.12], [7.69, 7.34, 2.14], [13.9, 8.55, 3.61], [11.47, 11.71, 4.39]], "Se": [[12.93, 1.86, 10.27], [8.73, 2.29, 0.46], [8.59, 13.16, 9.28], [3.96, 3.67, 5.7], [1.34, 2.59, 12.11], [1.16, 11.42, 7.87], [11.9, 11.29, 13.44], [10.26, 5.86, 10.15], [3.65, 4.54, 1.87], [12.37, 2.83, 13.97], [0.15, 9.02, 1.58], [0.82, 3.44, 8.32], [0.82, 12.51, 3.95], [9.08, 2.33, 9.73], [6.76, 5.74, 7.75], [1.12, 14.69, 10.17], [8.86, 0.38, 4.05], [12.72, 11.46, 6.41], [10.11, 7.5, 6.41], [0.55, 8.93, 5.38], [10.33, 14.79, 12.54], [10.84, 0.6, 7.1], [11.83, 4.12, 7.16], [10.92, 14.08, 1.2], [7.93, 11.59, 12.66], [10.43, 9.83, 10.19], [7.09, 8.16, 11.31], [9.89, 8.47, 13.94], [4.16, 2.27, 9.19]], "Te": [[12.67, 13.6, 2.98], [6.39, 14.03, 14.94], [5.99, 7.39, 0.03], [6.61, 5.48, 3.75], [3.26, 11.16, 3.44], [2.68, 7.05, 8.05], [14.07, 14.55, 13.58], [6.66, 0.64, 6.89], [4.69, 7.38, 4.52], [6.3, 1.61, 1.12], [4.48, 12.7, 5.44], [14.0, 0.32, 6.62], [9.58, 4.67, 3.8], [1.12, 5.97, 14.46], [4.56, 4.39, 13.61], [12.63, 12.67, 9.76], [6.04, 10.62, 2.27], [2.16, 10.77, 11.27], [9.11, 11.91, 5.41], [0.37, 12.22, 14.44], [3.75, 9.17, 12.77], [7.68, 2.44, 5.04], [3.51, 1.86, 13.23], [1.8, 0.12, 6.1], [6.26, 4.44, 11.46], [11.76, 2.71, 3.2], [11.45, 9.4, 3.14], [3.05, 13.07, 14.55], [0.41, 2.84, 3.98], [13.76, 3.1, 1.17], [6.41, 9.56, 7.69], [0.44, 5.29, 5.46], [2.88, 6.1, 10.63], [4.61, 13.11, 8.74], [6.39, 0.25, 11.95], [13.1, 6.16, 4.25], [13.59, 7.71, 8.3], [13.66, 7.27, 0.13], [13.66, 8.03, 11.0], [14.6, 5.52, 11.62], [2.21, 6.74, 2.02], [1.01, 0.89, 1.57], [9.96, 6.1, 1.43], [3.99, 12.87, 11.74], [3.17, 10.28, 0.33], [8.26, 9.58, 3.76], [3.57, 0.64, 2.7], [8.49, 4.68, 12.99], [12.19, 5.23, 13.14], [6.99, 13.18, 2.7]]}}, "density": {"method": "The volume that VASP's r²SCAN+rVV10 gave after the learned potential's quench.", "known_error": "It was about 4% under the measured density in 32 chalcogenide glasses and films.", "g_per_cm3": 5.07}, "thermal_conductivity": {"method": "Calculated by the harmonic theory of Allen and Feldman, in r²SCAN+rVV10 without spin, by our plane-wave PAW DFT code. That relaxed the cell's atoms again at its volume, to 0.003 eV/Å, and found its force constants by perturbation theory, at 300 eV and Γ. They were interpolated to 4×4×4 wavevectors. The long-ranged forces of the Born charges are left out in this cell, where the filled and empty levels at that k-point, which may be a defect's, lie within 0.5 eV, and the levels there are smeared by 0.05 eV. A mode's diffusivity sums its couplings to the others by the heat flux, and we gave that sum's delta function a Gaussian's standard deviation of 0.31 meV, which is four spacings of the lower half of the modes. The modes have Bose–Einstein statistics, and the structure is frozen at every temperature. Anharmonicity, the long free paths of sound waves, any electrons' heat and a film's interfaces are left out.", "known_error": "It usually reads low, and it failed its check on changes. For about 35 chalcogenide glasses and films at room temperature, it gave a median of about 0.75 of the measured value, and 0.6 to 1.15 for eight in ten. Most bulk selenides read about 0.7, as did Ge₂Sb₂Te₅, the best-measured film, while one laboratory's films and two Te-rich glasses mostly read high. It followed the changes among bulk Ge–Ga–Se glasses, but among like tellurides it did worse than assuming none. Other temperatures are unchecked, and many such glasses soften or crystallise below 600 K.", "at_300_k_w_per_m_k": 0.132, "along_x_y_and_z_at_300_k_w_per_m_k": [0.144, 0.127, 0.125], "by_temperature_w_per_m_k": {"100 K": 0.124, "150 K": 0.129, "200 K": 0.131, "250 K": 0.132, "300 K": 0.132, "400 K": 0.133, "500 K": 0.133, "600 K": 0.133}}, "run_times": ["r²SCAN+rVV10 relaxation, perturbation theory and Allen–Feldman sums in our DFT code (100 atoms): 3,082 s on 16 vCPUs (AMD EPYC)."]}